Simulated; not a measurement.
{"formula": "Na2Ta4O11", "space_group": "R-3c", "property": "relaxed structure and formation energy", "method": {"name": "r²SCAN", "program": "dft", "known_error": "On oxides and halides in our tests, it missed measured formation enthalpies by 0.07 eV per atom and volumes by 1% on average. Its competing phases and elements may have used one too. Put on one zero, their energies agreed within 0.13 meV per atom in nine of ten, but about one magnetic run in fifty ended in another state."}, "notes": ["A learned potential took the relaxation's first steps, and DFT finished it. No distortion of lower symmetry was looked for, except any that an order of spins or orbitals brings, so the crystal may be unstable against one.", "The values with spin–orbit coupling rest on a further run, with no atom moved. All the others leave it out.", "The hull is built from a list of measured and predicted phases of these elements, in the same method. Most of those were relaxed by a learned potential and then loosely by DFT, which in a few left the potential's cell as it was.", "In our tests the cohesive energies of 22 transition metals missed by 0.4 eV per atom on average, and a compound carries its elements' errors in proportion.", "A label such as Ta1 counts that element's sites, in the structure's order.", "The formation energy is relative to bcc Na, bcc Ta and O₂ molecules.", "Our list of phases has no other structure of this formula, so none was compared.", "In a wide-gap oxide of Ti, V, Nb, Ta, Mo or W, the gap in r²SCAN is typically 0 to 15% below the measured edge of absorption, by our tests.", "With spin–orbit coupling a gap in r²SCAN is usually too narrow, so it needn't be nearer the real one than the gap without."], "caution": "Some of these results are doubtful; see the notes after them.", "values": {"formation_energy_eV_per_atom": -2.994, "energy_above_hull_meV_per_atom": 0, "cohesive_energy_eV_per_atom": 6.83, "band_gap_eV": 4.01, "gap_is_direct": false, "least_direct_gap_eV": 4.12, "density_g_per_cm3": 7.69, "volume_Å3_per_atom": 12.02, "magnetic_order": "none", "formation_energy_with_spin_orbit_eV_per_atom": -2.99, "band_gap_with_spin_orbit_eV": 3.88, "least_direct_gap_with_spin_orbit_eV": 4.06, "dimensions_of_bonding": 3, "is_polar": false, "nearest_neighbours_Å": {"Ta–O": 1.96, "Na–O": 2.45}, "neighbours": {"Na": "7 O (3 at 2.45, 1 at 2.63 and 3 at 2.72 Å)", "Ta1": "6 O at 1.98 Å [TaO₆ octahedron]", "Ta2": "7 O (6 at 1.96 to 2.02 and 1 at 2.41 Å) [TaO₇ pentagonal bipyramid]", "O1": "3 Ta at 2.02 Å and 1 Na at 2.63 Å", "O2": "3 Ta (2 at 2.00 and 1 at 2.41 Å, the nearest two 156° apart)", "O3": "2 Ta at 1.96 and 1.98 Å (135° apart) and 2 Na at 2.45 and 2.72 Å"}, "shortest_distances_of_other_pairs_Å": {"Ta–Ta": 3.44, "Na–Ta": 3.59, "Na–Na": 3.59}, "lowest_mixture_of_other_formulas": [{"formula": "NaTa3O8", "space_group": "C2/c", "share_of_atoms": 0.706, "formation_energy_eV_per_atom": -3.023, "structure_is_by_analogy": true}, {"formula": "NaTaO3", "space_group": "Pnma", "share_of_atoms": 0.294, "formation_energy_eV_per_atom": -2.898, "structure_is_from": "the Materials Project"}], "energy_above_that_mixture_meV_per_atom": -7}, "measured": ["Measured at 293 K: a = 6.198 Å and c = 36.560 Å (Revue de Chimie Minerale 22, 817, 1985; COD 1518102). The relaxed volume is 0.8% larger. In the measured cell, the relaxed fractional coordinates put every atom within 0.08 Å of its measured place.", "Measured: band gap 4.3 eV (powder).", "Measured: density 7.706 g/cm³ (natrotantite, calculated from X-ray cell).", "Measured: smallest direct gap 4.5 eV (powder, UV-vis diffuse reflectance).", "Measured: volume 11.99 Å³/atom (diffraction)."], "structure": {"cell": {"a": 6.212, "c": 36.685}, "sites": [["Na", "12c", 0, 0, 0.1655], ["Ta", "6b", 0, 0, 0], ["Ta", "18e", 0.3633, 0, 0.25], ["O", "12c", 0, 0, 0.0939], ["O", "18e", 0.752, 0, 0.25], ["O", "36f", 0.0319, 0.2775, 0.5307]], "relaxed_in": "r²SCAN", "before_relaxation": {"source": "a measured one from the Crystallography Open Database", "space_group": "R-3c", "cell": {"a": 6.198, "c": 36.56}, "sites": [["Na", "12c", 0, 0, 0.1676], ["Ta", "6b", 0, 0, 0], ["Ta", "18e", 0.3661, 0, 0.25], ["O", "12c", 0, 0, 0.0939], ["O", "18e", 0.75, 0, 0.25], ["O", "36f", 0.0327, 0.2723, 0.5309]]}}, "notes_on_the_results": {"notes": ["Through its 7 O, Na shares edges with 3 Na and 6 Ta, and corners with 3 Ta. Through its 6 O, Ta1 shares edges with 6 Na, and corners with 6 Ta (Ta–O–Ta 135°). Through its 7 O, Ta2 shares edges with 2 Na and 4 Ta, and corners with 2 Na and 4 Ta.", "The relaxed crystal is itself among the listed phases, one from the Materials Project, and the Materials Project or the COD lists a sample in its space group.", "No moments survive from a start with parallel spins.", "The band gap is indirect, from Γ to the zone-boundary point k = (0, 0.5, 1). The least direct gap lies at the zone-boundary point k = (0, 0.5, 1). Here k is in the reciprocal axes of the conventional cell.", "Its band edges weren't searched for again with spin–orbit coupling, so its gap with that may be too wide."]}, "run_times": {"relaxation_and_ground_state": ["The learned potential PET-MAD, first guess at the structure, which DFT may not use (34 atoms): 15 s on 4 vCPUs (AMD EPYC).", "r²SCAN single point, 2 runs (34 atoms): 14 s (25 k-points) and 27 s (32 k-points, spin-polarised) on 4 vCPUs (AMD EPYC).", "r²SCAN single point (34 atoms, 100 k-points): 9 s on 16 vCPUs (AMD EPYC).", "r²SCAN relaxation (34 atoms, 32 k-points, 5 steps): 10 s on 16 vCPUs (AMD EPYC).", "r²SCAN single point with band energies, 2 runs (34 atoms, 32 k-points): 10 s (bands at 21 k-points) and 11 s (bands at 39 k-points) on 16 vCPUs (AMD EPYC).", "r²SCAN+SOC single point with band energies (34 atoms, 25 k-points, bands at 9 k-points): 19 s on 16 vCPUs (AMD EPYC).", "Together these used 19 vCPU-minutes."]}}